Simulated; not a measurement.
{"title": "The residual resistivity of ScAl (CsCl type) with vacancies on sites of Sc, 6.1 for each 100 of all its sites, which is 12% of its Sc sites", "composition, at.%": {"Sc": 46.7, "Al": 53.3}, "the perfect crystal": "ScAl (CsCl type), Pm-3m (221)", "series": ["The residual resistivity of ScAl (CsCl type) with vacancies on sites of Sc", "The residual resistivity of ScAl (CsCl type) with defects, about 6 for each 100 of all the crystal's sites", "The residual resistivity of aluminides with vacancies on sites of the other element, about 6 for each 100 of all the crystal's sites"], "method": "The Kubo–Greenwood formula, summed by our own script on the levels and velocities of plane-wave PAW DFT in VASP 6.6.1, in r²SCAN, PBEsol and LDA, all on structures that PBEsol relaxed at 400 eV on 2×2×2 k-points. Each method has one self-consistent run on each cell, on 8 other inequivalent k-points, at 400 eV, with a Gaussian smearing of 0.1 eV and the PBE PAW datasets Al and Sc_sv. The runs have no spin, and no moments were tried. A periodic cell conducts perfectly by itself, so each one's conductivity, as a mean over directions, was summed with an added scattering rate η of 0.1 to 0.5 eV (a Lorentzian's half width), and fitted to 1/(ρ + aη) + cη. The result is the cells' mean ρ, and the extrapolation is our own. The atoms are at rest, so it leaves out phonons, as well as grain boundaries, surfaces, spin–orbit coupling and localisation beyond the cell.", "structures found by": "Three supercells of different shapes each had 106 Sc and 106 Al sites. In each, 13 random Sc atoms were taken out. Each cell was shaken and relaxed on the learned potential PET-MAD, and PBEsol then relaxed its atoms and its cell. The disorder is frozen in, and wasn't annealed. We didn't calculate whether the crystal would hold so much, or would hold it in this form, so a real film may instead have other defects, clusters or a second phase.", "our tests": "We compared about 680 of our results with about 3 defects for each 100 sites, in PBEsol, with the dilute limit by another method and program, which they needn't match exactly. In hosts with ample carriers, about 530 defects with no spin gave a median of 0.99 times that limit, with four fifths between 0.78 and 1.22 times, and all between 0.3 and 2.5. Another 70 weak scatterers, whose limit is under 5 µΩ·cm, gave 0.8 to 2.3 times, and 34 that were run with spin 0.2 to 1.9. In semimetals and other hosts with few carriers, 46 gave 0.1 to 3.3 times. That leaves out the cases that we call unresolved and ten whose guests lay in another place, and no larger amount was compared. The functionals share these errors, so their spread is no bound on them.", "lab check": "This method narrowly passed its lab check on crystals. r²SCAN (or PBEsol, for three with moments) was off by a factor of 1.32 on average, where our limit for passing is 1.35, against the measured residual resistivities of 21 crystals with 2 to 26% of vacancies or solutes. It gave 0.6 to 1.3 times the measured value, but 3.5 times for one nitride whose perfect crystal is unstable. It put in the right order all ten pairs that differ only in amount, and whose measured values differ by over 20%. None had interstitials or exchanged atoms, and none was of NiAl, TiN, Ru, Mo, Rh or Ir.", "results": {"r²SCAN": {"the residual resistivity, in µΩ·cm": 98.8, "the same from each cell alone, µΩ·cm": [103, 100, 92.9], "the same from η of 0.2 to 0.6 eV, µΩ·cm": 107, "the same for the perfect crystal, which should give zero, µΩ·cm": 1.2, "states at the Fermi level, per eV and atom": 0.48, "the perfect crystal's states there": 0.36}, "PBEsol": {"the residual resistivity, in µΩ·cm": 100, "the same from each cell alone, µΩ·cm": [106, 102, 92.2], "the same from η of 0.2 to 0.6 eV, µΩ·cm": 110, "the same for the perfect crystal, which should give zero, µΩ·cm": 2.0, "states at the Fermi level, per eV and atom": 0.54, "the perfect crystal's states there": 0.4}, "LDA": {"the residual resistivity, in µΩ·cm": 104, "the same from each cell alone, µΩ·cm": [110, 107, 96.7], "the same from η of 0.2 to 0.6 eV, µΩ·cm": 115, "the same for the perfect crystal, which should give zero, µΩ·cm": 2.3, "states at the Fermi level, per eV and atom": 0.55, "the perfect crystal's states there": 0.4}}, "the methods' range, as % of their mean": 5, "the resistivity over the number of defects for each 100 of all the sites, µΩ·cm": {"r²SCAN": 16, "PBEsol": 16, "LDA": 17}, "each element's rough share of the states at the Fermi level within the atoms' spheres, in r²SCAN, %": {"Sc": 93, "Al": 7}, "the relaxed cells, in PBEsol": {"density, g/cm³": 3.03, "the perfect crystal's density, g/cm³": 3.17, "swelling over the perfect crystal with as many sites, % by volume (unsure by 0.5 points or more)": -3.3, "the largest principal strain of any cell against the perfect crystal, at equal volumes, % (unsure by up to 2 points)": 0.7, "rms move of the atoms from their sites, Å": 0.26, "shortest and typical distance from an atom of the first element to the nearest of the second, Å": {"Sc–Sc": [3.05, 3.17], "Sc–Al": [2.72, 2.84], "Al–Al": [2.69, 2.92]}}, "the first cell": {"vectors, Å": [[-0.026, -13.245, 6.639], [3.308, -6.612, -13.27], [16.62, 3.343, 3.318]], "atoms, Å": [["Al", 19.83, -9.87, -6.55], ["Al", 19.82, -3.16, -9.71], ["Al", 2.94, -16.94, -6.3], ["Al", 3.14, -16.71, -3.4], ["Al", 3.25, -13.18, -6.7], ["Al", 3.36, -13.22, -3.32], ["Al", 3.13, -13.07, 0.16], ["Al", 3.07, -13.02, 3.15], ["Al", 3.51, -10.01, -9.77], ["Al", 3.52, -10.01, -6.74], ["Al", 3.46, -9.88, -3.39], ["Al", 3.33, -9.92, 0.26], ["Al", 3.11, -10.17, 3.04], ["Al", 3.25, -6.44, -10.12], ["Al", 3.36, -6.52, -6.59], ["Al", 3.29, -6.68, -3.37], ["Al", 3.57, -6.64, 0.19], ["Al", 3.69, -6.4, 2.9], ["Al", 3.34, -3.34, -6.72], ["Al", 3.21, -3.31, -3.14], ["Al", 3.28, -3.24, -0.08], ["Al", 3.31, -0.21, 0.14], ["Al", 6.9, -16.33, -6.39], ["Al", 6.82, -16.28, -3.58], ["Al", 6.85, -13.52, -6.37], ["Al", 6.75, -13.49, -3.53], ["Al", 6.76, -13.41, 0.2], ["Al", 6.81, -13.43, 3.14], ["Al", 6.59, -9.99, -9.83], ["Al", 6.56, -9.98, -6.78], ["Al", 6.54, -9.89, -3.31], ["Al", 6.56, -9.72, 0.15], ["Al", 6.64, -9.76, 3.25], ["Al", 6.44, -9.72, 6.7], ["Al", 6.63, -6.75, -10.08], ["Al", 6.85, -6.33, -6.42], ["Al", 6.84, -6.45, -3.51], ["Al", 6.45, -6.74, 0.25], ["Al", 6.43, -6.81, 3.03], ["Al", 6.83, -3.33, -6.37], ["Al", 6.89, -3.26, -3.52], ["Al", 6.62, -3.23, -0.01], ["Al", 6.73, -3.32, 3.51], ["Al", 6.58, -0.18, 0.02], ["Al", 9.69, -16.29, -3.66], ["Al", 9.66, -13.6, -6.45], ["Al", 9.84, -13.34, -3.4], ["Al", 10.04, -13.03, -0.24], ["Al", 10.14, -13.05, 3.62], ["Al", 10.05, -9.96, -6.8], ["Al", 10.1, -10.09, -3.11], ["Al", 10.11, -10.07, -0.28], ["Al", 10.05, -10.1, 3.59], ["Al", 10.11, -10.11, 6.45], ["Al", 9.95, -6.68, -9.98], ["Al", 9.72, -6.34, -6.41], ["Al", 9.71, -6.37, -3.56], ["Al", 10.06, -6.54, 0.13], ["Al", 10.12, -6.51, 3.17], ["Al", 9.63, -3.43, -6.33], ["Al", 9.73, -3.36, -3.51], ["Al", 10.08, -3.16, -0.07], ["Al", 9.83, -3.37, 3.46], ["Al", 10.19, 0.14, -0.19], ["Al", 13.2, -16.62, -3.25], ["Al", 13.37, -13.17, -6.57], ["Al", 13.02, -13.08, -3.14], ["Al", 13.03, -13.09, -0.26], ["Al", 13.05, -13.18, 3.56], ["Al", 13.12, -10.08, -6.69], ["Al", 13.0, -10.16, -3.14], ["Al", 13.06, -10.08, -0.27], ["Al", 13.03, -10.18, 3.58], ["Al", 13.03, -10.12, 6.42], ["Al", 13.22, -6.45, -9.84], ["Al", 13.34, -6.44, -6.59], ["Al", 13.39, -6.52, -3.42], ["Al", 13.22, -6.6, 0.05], ["Al", 13.17, -6.55, 3.22], ["Al", 13.22, -6.55, 6.71], ["Al", 13.22, -3.24, -6.71], ["Al", 13.14, -2.99, -3.19], ["Al", 13.0, -2.96, -0.26], ["Al", 13.38, -3.21, 3.39], ["Al", 13.02, 0.08, -0.26], ["Al", 13.38, 0.0, 3.39], ["Al", 16.88, -16.33, -3.07], ["Al", 16.8, -13.43, -3.2], ["Al", 16.79, -13.37, -0.11], ["Al", 16.58, -13.19, 3.22], ["Al", 16.69, -10.01, -6.5], ["Al", 16.67, -9.9, -3.39], ["Al", 16.59, -9.83, 0.02], ["Al", 16.78, -9.73, 3.44], ["Al", 16.88, -9.62, 6.37], ["Al", 16.49, -6.57, -6.52], ["Al", 16.4, -6.53, -3.35], ["Al", 16.5, -6.57, -0.05], ["Al", 16.78, -6.77, 3.51], ["Al", 16.82, -6.82, 6.4], ["Al", 16.83, -3.04, -6.84], ["Al", 16.57, -3.24, -3.25], ["Al", 16.65, -3.31, -0.01], ["Al", 16.5, -3.22, 3.32], ["Al", 16.71, 0.01, 0.17], ["Al", 16.63, 0.01, 3.22], ["Sc", 5.19, -11.99, -8.32], ["Sc", 5.11, -18.18, -4.94], ["Sc", 4.74, -15.0, -5.16], ["Sc", 5.04, -14.91, -1.67], ["Sc", 5.06, -11.69, -5.0], ["Sc", 4.98, -11.6, -1.54], ["Sc", 5.13, -11.66, 1.68], ["Sc", 4.91, -11.58, 4.95], ["Sc", 4.97, -8.1, -8.31], ["Sc", 5.09, -8.18, -5.06], ["Sc", 4.97, -8.21, -1.67], ["Sc", 4.71, -8.31, 4.73], ["Sc", 5.12, -4.92, -8.36], ["Sc", 4.92, -4.84, -4.88], ["Sc", 5.08, -4.99, -1.64], ["Sc", 8.35, -11.73, -8.26], ["Sc", 4.84, -14.92, 1.68], ["Sc", 4.98, -1.62, -1.79], ["Sc", 4.98, -1.91, 1.76], ["Sc", 8.29, -18.38, -5.01], ["Sc", 8.32, -14.92, -1.53], ["Sc", 8.3, -11.48, -4.97], ["Sc", 8.09, -11.64, -1.71], ["Sc", 8.42, -11.53, 1.65], ["Sc", 8.09, -11.59, 5.03], ["Sc", 8.27, -8.17, -8.22], ["Sc", 8.35, -8.43, -4.99], ["Sc", 8.32, -8.2, -1.66], ["Sc", 8.49, -8.31, 1.73], ["Sc", 11.78, -14.9, -5.07], ["Sc", 8.26, -4.82, -8.45], ["Sc", 8.29, -4.93, -1.53], ["Sc", 8.18, -4.95, 1.68], ["Sc", 8.2, -5.42, 4.95], ["Sc", 8.42, -1.62, -1.67], ["Sc", 8.39, -1.64, 1.67], ["Sc", 11.63, -8.1, -8.15], ["Sc", 8.24, -11.55, 8.22], ["Sc", 11.4, -15.03, -1.7], ["Sc", 11.46, -11.69, -5.07], ["Sc", 11.59, -11.6, 1.65], ["Sc", 11.55, -8.23, -4.94], ["Sc", 11.57, -8.05, -1.78], ["Sc", 11.65, -8.46, 1.67], ["Sc", 11.51, -8.15, 4.98], ["Sc", 14.97, -14.97, -4.9], ["Sc", 11.39, -4.88, -8.26], ["Sc", 11.69, -4.82, -4.94], ["Sc", 11.54, -4.92, -1.77], ["Sc", 11.71, -4.7, 1.61], ["Sc", 11.67, -4.89, 4.99], ["Sc", 11.43, -1.53, -5.03], ["Sc", 11.56, -1.52, 1.76], ["Sc", 14.91, -8.28, -8.23], ["Sc", 11.71, 1.67, 1.78], ["Sc", 14.82, -14.81, -1.69], ["Sc", 14.92, -11.61, -4.78], ["Sc", 15.07, -11.62, -1.65], ["Sc", 14.83, -11.53, 1.64], ["Sc", 15.08, -11.56, 5.04], ["Sc", 14.8, -8.4, -4.99], ["Sc", 14.84, -8.33, -1.71], ["Sc", 14.89, -8.31, 1.72], ["Sc", 14.73, -8.3, 4.92], ["Sc", 14.98, -8.36, 8.07], ["Sc", 15.07, -4.84, -8.28], ["Sc", 14.98, -4.69, -5.01], ["Sc", 14.78, -4.81, -1.6], ["Sc", 14.94, -4.92, 1.65], ["Sc", 14.99, -5.05, 5.0], ["Sc", 18.51, -11.77, -4.93], ["Sc", 14.84, -1.51, -5.06], ["Sc", 15.01, -1.49, -1.64], ["Sc", 14.82, -1.62, 1.52], ["Sc", 14.97, -1.56, 5.09], ["Sc", 14.92, 1.76, 1.63], ["Sc", 18.42, -5.09, -8.16], ["Sc", 18.25, -11.45, -1.64], ["Sc", 18.27, -11.5, 1.64], ["Sc", 1.65, -15.02, 1.64], ["Sc", 18.21, -8.15, -4.93], ["Sc", 18.25, -8.15, -1.69], ["Sc", 1.71, -11.48, -1.75], ["Sc", 1.68, -11.39, 5.24], ["Sc", 18.31, -4.89, -4.99], ["Sc", 18.29, -5.0, -1.75], ["Sc", 1.67, -8.33, -1.56], ["Sc", 1.65, -8.08, 1.75], ["Sc", 18.26, -1.68, -4.88], ["Sc", 1.65, -4.94, -4.96], ["Sc", 1.73, -5.11, -1.56], ["Sc", 1.68, -4.9, 1.62], ["Sc", 1.55, -1.44, -1.65]]}, "run_times": ["relaxations with the learned potential PET-MAD, and not DFT, 4 runs (199 to 212 atoms): 29 to 79 s each on 4 vCPUs (AMD EPYC).", "PBEsol relaxation, in VASP, 4 runs (199 to 212 atoms): 1,209 to 6,240 s each on 32 vCPUs (AMD EPYC, Intel Xeon).", "r²SCAN single point with optical matrix elements, in VASP, 6 runs (199 to 212 atoms): 2,451 to 5,540 s each on 32 vCPUs (AMD EPYC, Intel Xeon).", "PBEsol single point with optical matrix elements, in VASP, 6 runs (199 to 212 atoms): 1,962 to 3,686 s each on 32 vCPUs (AMD EPYC, Intel Xeon).", "LDA single point with optical matrix elements, in VASP, 6 runs (199 to 212 atoms): 1,923 to 3,920 s each on 32 vCPUs (AMD EPYC)."]}